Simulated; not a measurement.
{"formula": "MgB", "space_group": "R-3m", "property": "optical response and colour of a metal", "method": {"name": "r²SCAN", "program": "dft", "known_error": "In our tests on 21 metals, its reflectance near 633 nm missed the measured one by 4 percentage points in the median, but by 19 to 28 in copper, TiN and AuAl₂, and in an earlier test by 38 in VN."}, "notes": ["The spectrum is that of independent particles, without local fields or spin–orbit coupling. The free electrons' damping isn't calculated, but taken as 0.1 eV. The transitions between bands are smeared by 0.1 eV, and their lifetimes, which would smooth peaks and dips, are left out.", "Local fields would change ε most for light polarised perpendicular to its layers.", "The lowest plasmon is taken as the first energy at which ε₁ rises through zero with an ε₂ under 2, or under 5 if that zero is sharp. The strongest peak of energy loss can lie far higher."], "values": {"unscreened_plasma_energy_of_free_electrons_eV": 5.81, "least_unscreened_plasma_energy_over_polarisations_eV": 4.9, "polarisation_of_plasmon_and_onset": "across c", "lowest_plasmon_eV": 4.4, "interband_onset_eV": null, "width_of_clear_window_above_plasmon_eV": 0.0, "reflectance_percent": {"450 nm": 64, "550 nm": 65, "633 nm": 68, "650 nm": 69}, "permittivity_at_633_nm": {"ε1": -12, "ε2": 7.4}, "interband_ε2": {"0.5 eV": 21, "0.75 eV": 28, "1 eV": 43, "1.25 eV": 39, "1.5 eV": 16, "2 eV": 6.6, "3 eV": 19, "5 eV": 1.8}, "plasmonic_quality_−ε1/ε2_at_633_nm": 1.5, "colour_CIELAB": {"L*": 85, "a*": 1, "b*": 1, "C*": 2}, "sunlight_absorbed_by_an_opaque_piece_percent": 29, "daylight_through_a_10_nm_film_percent": 40, "width_of_hyperbolic_range_eV": 0.78, "absorption_of_a_small_sphere_in_water_um2_per_um3": {"400 to 700 nm": 27, "700 to 1350 nm": 4.4}, "mean_interband_ε2_from_800_to_2500_nm": 31}, "structure": {"cell": {"a": 3.122, "c": 17.937}, "sites": [["Mg", "6c", 0, 0, 0.0925], ["B", "6c", 0, 0, 0.3331]], "relaxed_in": "r²SCAN", "starting_structure": "a calculated one from the Alexandria database"}, "ground_state": {"method": "r²SCAN", "program": "dft", "energy_above_hull_meV_per_atom": 11, "magnetic_order": "none"}, "notes_on_the_results": {"notes": ["A reflectance is a flat surface's at normal incidence, and the colour is that of its mirror reflection in daylight. They and ε are means over polarisations. The film is free-standing, and the sunlight is AM1.5G. The sphere is far smaller than the wavelength, and a value for a range is a mean over photon energy.", "The crystal is so anisotropic that the film is calculated from the whole tensor of ε, and not from its mean. The film's value is the daylight that passes through flat grains which are much wider than the wavelength, averaged over all their orientations, for unpolarised light that falls face on. A single crystal 10 nm thick would pass 34 to 46%, depending on its orientation. A film whose grains are far smaller than its thickness would pass 41%, by Bruggeman's effective medium. We haven't tested either model of the grains against a measured film, and grains of a size between them can give a value outside both.", "The free electrons' plasma energy is 5.81 eV (6.2 across c and 4.9 along c). The plasmon is given for light polarised across c, where the crystal conducts best. With the transitions between bands, the lowest plasmon lies at 4.40 eV, where that polarisation's ε₁ rises through zero and ε₂, with the free electrons' part, is 1.7. By axis, the lowest plasmons are: 4.40 eV across c and 6.39 eV (a zero at 0.88 eV is too damped) along c.", "Up to 8 eV, the mean ε₂ of the transitions between bands has local peaks of 48 at 1.1 eV, 19 at 3.0 eV and 11 at 6.9 eV. For light polarised across c, the ε₂ of the transitions between bands is already over 1 at 0.3 eV, the lowest energy that is looked at, so no onset is given. It is over 1 at the plasmon, so no clear window, in which it would stay under 1, opens there.", "At 633 nm, by axis, ε is −18 + 7.2i across c and 1.5 + 7.9i along c. Depending on the polarisation, it reflects 85% across c and 35% along c, a contrast of 50 points.", "Between 0.5 and 5 eV, a small sphere of it in water absorbs with its most prominent peak at 3.63 eV, where its cross-section for each volume is 97 μm² per μm³ and ε is −2.5 + 2.5i for the polarisation that absorbs most. The sphere's plasmon needs ε₁ near −3.5 and a small ε₂.", "From 5.00 eV to 5.78 eV the crystal is hyperbolic: ε₁ is negative for one polarisation and positive for another, and in both larger in size than ε₂. The loss matters least at 5.17 eV, where ε is 1.9 + 1.2i across c and −3.7 + 2.3i along c. Its lower end is set by the positive ε₁, and just beyond it ε is 1.4 + 1.4i across c. Its upper end is set by the negative ε₁, and just beyond it ε is −1.9 + 1.9i along c. The next widest such range is from 2.30 to 2.89 eV."]}, "run_times": {"this_property": ["r²SCAN single point with independent-particle optics (4 atoms, 1,372 k-points, 17 empty bands): 5.5 min on 4 vCPUs (AMD EPYC)."]}}